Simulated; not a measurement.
{"defect": "interstitial O", "place": "0.0 Å into the 4H-SiC from interface 2, 4H-SiC(1-100) under SiO₂", "stack": "SiO₂ on 4H-SiC(1-100)", "series": ["interstitial O in a stack of SiO₂ on 4H-SiC(1-100), by its depth at interface 2, 4H-SiC(1-100) under SiO₂"], "model": "The clean cell has 265 atoms and is 12.3 × 10.1 Å in the plane. It repeats 13 Å of 4H-SiC and 12 Å of amorphous SiO₂, with no vacuum. In the plane the 4H-SiC has r²SCAN's lattice constant (a = 3.078 Å). The film is one small, fully bonded network of about 2.2 g/cm³, which stands in for the glass. Interface 1 has seven Si–O, four C–Si and three C–O bonds to the film. Interface 2 has seven Si–O, five C–Si and two C–O bonds to the film. The cell is one of 48 networks that were annealed by switching bonds under a model of springs, with four H atoms on chosen sorts of site. The learned potential PET-MAD relaxed the lowest, and r²SCAN chose among eight for a low energy, a clean gap, a small field in the channel and a usual density. The cell was aged until 47 anneals and pushes with PET-MAD proposed nothing that r²SCAN put 0.01 eV lower. r²SCAN then relaxed its atoms and its period. A real interface has many local structures, and this is only one.", "method": "Plane-wave PAW DFT in our DFT code, with waves that fade out about a cutoff of 510 eV and end at 561, the one k-point (¼, ¼, ¼) and 0.01 eV of Gaussian smearing. The meta-GGA r²SCAN and the screened hybrid HSE06 each relaxed all the atoms, at a fixed lattice. The learned potential PET-MAD, which knows no charge, relaxed 76 starts near this site and proposed 29 forms. Rough neutral single points, and then the relaxed states' orbitals, suggested which charges could be stable with the Fermi level between about -1.6 and 4.7 eV on HSE06's scale below. No charge past ±4 was tried, nor past ±2 in a cell that differs from the clean one only by an O atom or an added H. r²SCAN relaxed the likeliest forms, and some that were built by rule, with the charge +2, +1, 0, −1 or −2. In each charge that it held, it also relaxed any new form among the lowest two that another learned potential found from those forms and 32 or more distortions. That search had two rounds, whose starts and forms are counted together, repeats included. The second had more and other distortions, and handed up to twice as many forms to r²SCAN. HSE06 relaxed the lowest of them and further starts, with the charge +2, +1, 0, −1 or −2. Each charge's lowest state was then solved again, in every functional, with a free spin and a search for lower electronic states. A charge counts only if it stays at the defect. Its periodic images are removed by this study's own solution of Komsa and Pasquarello's model, with a Gaussian charge and a fitted dipole between layers of calculated permittivity, lined up at the far atoms. As a check, HSE06 relaxed each state again in a cell of twice the area, without that search. A layer's band edges are calculated apart, in the same functional on a k-mesh, and lined up by the potential at its inner atoms. They are the bulk material's, and lack a thin layer's confinement, though a monolayer's are those of the lone sheet. A crystal's have r²SCAN's shift from spin–orbit coupling, which nothing else has, and a glass's lie in the tails of its bands. No energy has vibrations or temperature.", "known_errors": "Against 10 measured levels of dangling bonds at Si and SiC under SiO₂, HSE06 was 0.58 eV off on average (28% of the gap). That failed our check, as it did no better between like cases than predicting no change. On Si its +1/0 levels were on average 0.31 eV too low (28%), and its 0/−1 levels 0.13 eV too high (12%). On SiC those of a C adatom over a second-layer C, which may not be the measured centre, were 2.01 eV too high (62%). On the hollow site, which was tried afterwards, its +1/0 level was 0.43 eV too low (13%), and its 0/−1 level 0.92 eV too high (28%). Against 46 measured levels of main-group defects in bulk crystals, placed in the middle of such stacks' channels, HSE06 gave a value for 43, and was 0.13 eV off on average (7% of the gap). That missed our marks, but beat predicting no change between like cases. Against 24 measured levels of transition metals placed likewise, HSE06 was 0.18 eV off on average (13% of the gap). That passed our check. Against 9 measured levels in insulators, which are less surely assigned, HSE06 gave a value for 7, and was 0.54 eV off on average (8% of the insulator's calculated gap), mostly too low. That missed our marks, but beat predicting no change between like cases. Against 36 measured valence offsets at insulators, HSE06 was 0.73 eV off on average (36% of their size), mostly too low. That missed our marks, but beat predicting no change between like cases. HSE06's isotropic hyperfine couplings were a median of 22% from 9 measured ones. That missed our marks, but beat predicting no change between like cases. A 4×4 k-mesh moved r²SCAN's formation energies of seven defects by up to 0.03 eV (about 1%) in a stack on Si that is 12 Å wide, and a Si vacancy's by 0.18 eV (about 5%) in one of 11 Å. The search for forms had one round unless the method says two, and it can miss a lower one, above all in a glass. After one round, a harder search put some charge over 0.1 eV lower in r²SCAN in 18 of 70 random defects, by 0.55 eV on average (19% of those formation energies) and up to 1.3. After two, a third round did so in 8 of 50 others, by 0.47 eV on average (23% of those formation energies) and up to 1.0. A state with fewer than two unpaired electrons had our DFT code's light search for lower electronic states, and its standard one lowered none of 180 such states. In 139 defects, VASP's r²SCAN levels on the same structures differed by 0.02 eV on average (0.8% of the first layer's HSE06 gap).", "notes": ["In HSE06's charge −1 the defect's rebonding has left C20 short of a bond, about 5 Å away and 1.4 Å into the 4H-SiC from interface 2, 4H-SiC(1-100) under SiO₂. In charge −1 an unpaired electron is centred there. A carrier on such an atom counts as staying at the defect, but the place given and the model of the images don't follow it there. ", "In HSE06's charge −2 the added atom has pushed one of the stack's own over 2 Å away. The place given is the added atom's, and the trap may lie several Å from it.", "In charge −1 it lies 3.0 Å into the amorphous SiO₂ from interface 2, 4H-SiC(1-100) under SiO₂.", "At a level outside the gap of 4H-SiC, one of the two charges would in time give its carrier to those bands. It stays at the defect here, since this thin cell's gap is wider or its own atoms hold it."], "conventions": "Edges, levels and orbitals count from each functional's own valence edge of 4H-SiC, where that layer comes nearest to the defect. A formation energy has the Fermi level there, and exchanges atoms with O₂ molecules. Atoms keep their numbers in the clean stack. The near atoms' places count from the defect's centre, with z across the layers. Each is at its periodic image nearest that, so a bond may cross the cell's edge. An IAO charge is an atom's charge in our DFT code's intrinsic atomic orbitals. A distortion includes any shift of whole layers against each other, which so small a cell can exaggerate.", "band_edges_eV": {"HSE06": {"4H-SiC": {"valence": 0.0, "conduction": 3.13}, "amorphous SiO₂": {"valence": -2.5, "conduction": 4.97}}, "HISS": {"4H-SiC": {"valence": 0.0, "conduction": 3.67}, "amorphous SiO₂": {"valence": -2.81, "conduction": 5.73}}, "TASK": {"4H-SiC": {"valence": 0.0, "conduction": 2.96}, "amorphous SiO₂": {"valence": -2.3, "conduction": 6.2}}, "r²SCAN": {"4H-SiC": {"valence": 0.0, "conduction": 2.6}, "amorphous SiO₂": {"valence": -2.07, "conduction": 4.29}}, "G₀W₀ from HSE06, in the bulk crystal, on HSE06's scale, with no like correction to the defect's levels": {"known_error": "G₀W₀'s edges aren't shown to be better than the hybrids'. It has no vertex terms or vibrations, its gap of Si is 1.41 eV, or 26% over the 1.12 measured at room temperature, and a start from r²SCAN made seven crystals' gaps 6 to 15% narrower.", "4H-SiC": {"valence": -0.68, "conduction": 3.01}}}, "lowest held charges as the Fermi level rises through the gap of 4H-SiC": {"HSE06": ["0", "−2"], "TASK": ["0", "−1", "−2"]}, "charge_transition_levels": [{"charges": "+1/0", "eV": {"HSE06": -0.11, "TASK": -0.24, "r²SCAN": -0.17}, "against 4H-SiC": {"under the valence edge": ["HSE06", "HISS", "TASK", "r²SCAN"]}, "in_HSE06": {"both_charges_can_be_the_lowest": true, "mass_weighted_distortion_angstrom_root_u": 1.1, "from the edges of 4H-SiC, eV": {"over_valence": -0.11, "under_conduction": 3.25}, "from the edges of amorphous SiO₂, eV": {"over_valence": 2.39, "under_conduction": 5.09}, "at the fixed atoms of charge +1": {"vertical_level_eV": 0.45, "relaxation_energy_eV": 0.57}, "eV in a cell of twice the area": -0.08}}, {"charges": "0/−1", "eV": {"HSE06": 3.11, "HISS": 3.5, "TASK": 1.63, "r²SCAN": 2.37}, "against 4H-SiC": {"in the gap": ["HSE06", "HISS", "TASK", "r²SCAN"]}, "in_HSE06": {"both_charges_can_be_the_lowest": false, "mass_weighted_distortion_angstrom_root_u": 19.5, "note": "The two charges differ in their bonds, so the distortion and any relaxation energy include that rebonding, which may have a barrier.", "from the edges of 4H-SiC, eV": {"over_valence": 3.11, "under_conduction": 0.02}, "from the edges of amorphous SiO₂, eV": {"over_valence": 5.61, "under_conduction": 1.86}, "at the fixed atoms of charge −1": {"vertical_level_eV": 0.41, "relaxation_energy_eV": 2.7}, "eV in a cell of twice the area": 3.16}}, {"charges": "0/−2", "eV": {"HSE06": 2.67, "HISS": 3.13, "TASK": 2.21, "r²SCAN": 2.18}, "against 4H-SiC": {"in the gap": ["HSE06", "HISS", "TASK", "r²SCAN"]}, "in_HSE06": {"both_charges_can_be_the_lowest": true, "mass_weighted_distortion_angstrom_root_u": 12.2, "note": "The two charges differ in their bonds, so the distortion and any relaxation energy include that rebonding, which may have a barrier.", "from the edges of 4H-SiC, eV": {"over_valence": 2.67, "under_conduction": 0.47}, "from the edges of amorphous SiO₂, eV": {"over_valence": 5.17, "under_conduction": 2.31}, "eV in a cell of twice the area": 2.64}}, {"charges": "−1/−2", "eV": {"HSE06": 2.22, "HISS": 2.75, "TASK": 2.8, "r²SCAN": 1.98}, "against 4H-SiC": {"in the gap": ["HSE06", "HISS", "TASK", "r²SCAN"]}, "in_HSE06": {"both_charges_can_be_the_lowest": false, "mass_weighted_distortion_angstrom_root_u": 19.3, "note": "The two charges differ in their bonds, so the distortion and any relaxation energy include that rebonding, which may have a barrier.", "from the edges of 4H-SiC, eV": {"over_valence": 2.22, "under_conduction": 0.91}, "from the edges of amorphous SiO₂, eV": {"over_valence": 4.72, "under_conduction": 2.75}, "at the fixed atoms of charge −1": {"vertical_level_eV": 3.02}, "eV in a cell of twice the area": 2.12}}], "U = E(q+1) + E(q−1) − 2E(q), in eV, by q": {"0": {"HSE06": 3.22, "TASK": 1.87, "r²SCAN": 2.54}, "−1": {"HSE06": -0.89, "HISS": -0.76, "TASK": 1.17, "r²SCAN": -0.39}}, "charge_states": [{"charge": "+1", "formation_energy_eV": {"r²SCAN": -0.51}, "in_HSE06": {"net_spin_moment_mu_B": 1, "atoms": [{"atom": "O266", "bonds_angstrom": {"C22": 1.435, "Si4": 1.596}, "bond_angles_degrees": [127.6], "iao_charge": -0.63}, {"atom": "Si4", "bonds_angstrom": {"O266": 1.596, "O213": 1.618, "C16": 1.827, "C6": 1.909}, "bond_angles_degrees": [100.6, 103.2, 110.5, 111.9, 113.1, 116.1], "iao_charge": 1.47, "iao_charge_in_the_clean_stack": 1.28}, {"atom": "C22", "bonds_angstrom": {"O266": 1.435, "Si21": 1.835, "Si7": 1.838, "Si38": 1.899}, "bond_angles_degrees": [91.0, 95.6, 111.2, 111.4, 115.1, 131.2], "iao_charge": -0.64, "iao_charge_in_the_clean_stack": -1.09}], "new_bonds_angstrom": {"Si4–O266": 1.6, "C22–O266": 1.43}, "broken_bonds_angstrom": {"Si4–C22": 2.72}, "largest_move_of_a_host_atom_angstrom": {"within 5 Å": 0.73, "beyond": 0.19}, "hirshfeld_spins": {"C6": 0.21, "C8": 0.12, "O234": 0.11, "O252": 0.08}, "hyperfine_couplings_MHz": [{"atom": "C6", "isotope": "C-13", "isotropic": 26.9, "principal_values": [-2.2, -1.1, 84.1]}, {"atom": "Si23", "isotope": "Si-29", "isotropic": 50.8, "principal_values": [32.5, 57.8, 62.1]}, {"atom": "O234", "isotope": "O-17", "isotropic": -13.6, "principal_values": [-55.4, 6.7, 8.0]}, {"atom": "C8", "isotope": "C-13", "isotropic": 14.3, "principal_values": [-3.7, -3.0, 49.5]}], "localised_orbitals": [{"eV": 0.12, "spin": "down", "filling": 0.0, "share_on_the_near_atoms": 0.51, "largest_shares": {"C6": 0.21, "C8": 0.12, "O234": 0.1, "O252": 0.07}}], "included_correction_for_periodic_images_eV": 0.11, "near_atoms_angstrom": {"O266": [0.0, 0.0], "C22": [0.77, -0.1, 1.21], "Si4": [-1.41, 0.76, -0.17], "Si7": [2.27, 0.55, 0.36], "Si21": [0.66, -1.93, 1.28], "O213": [-1.79, 0.47, -1.72], "H164": [2.3, 0.12, -1.05], "O224": [0.65, -2.52, -0.23], "C6": [-0.91, 2.58, 0.11], "C16": [-2.63, 0.07, 1.01], "O241": [0.5, 1.11, -2.71], "Si38": [0.56, 0.68, 2.93], "C8": [2.08, 2.44, 0.32], "Si14": [-2.51, -1.82, 1.11], "Si191": [-0.96, 0.46, -3.13], "O234": [-0.51, 3.07, -1.14], "C31": [-0.97, -2.43, 2.05]}}, "change of HSE06's formation energy in a cell of twice the area, eV": -0.06}, {"charge": "0", "formation_energy_eV": {"HSE06": -0.6, "HISS": -0.85, "r²SCAN": -0.68}, "in_HSE06": {"net_spin_moment_mu_B": 0, "atoms": [{"atom": "O266", "bonds_angstrom": {"C22": 1.443, "Si4": 1.598}, "bond_angles_degrees": [125.1], "iao_charge": -0.65}, {"atom": "Si4", "bonds_angstrom": {"O266": 1.598, "O213": 1.63, "C16": 1.838, "C6": 1.882}, "bond_angles_degrees": [101.7, 105.0, 109.7, 111.0, 113.1, 115.1], "iao_charge": 1.47, "iao_charge_in_the_clean_stack": 1.28}, {"atom": "C22", "bonds_angstrom": {"O266": 1.443, "Si21": 1.828, "Si7": 1.838, "Si38": 1.894}, "bond_angles_degrees": [91.4, 94.2, 110.5, 111.7, 116.3, 131.6], "iao_charge": -0.65, "iao_charge_in_the_clean_stack": -1.09}], "new_bonds_angstrom": {"Si4–O266": 1.6, "C22–O266": 1.44}, "broken_bonds_angstrom": {"Si4–C22": 2.7}, "largest_move_of_a_host_atom_angstrom": {"within 5 Å": 0.72, "beyond": 0.2}, "included_correction_for_periodic_images_eV": 0.0, "near_atoms_angstrom": {"O266": [0.0, 0.0, 0.0], "C22": [0.78, -0.11, 1.21], "Si4": [-1.38, 0.79, -0.14], "Si7": [2.26, 0.58, 0.37], "Si21": [0.66, -1.93, 1.28], "O213": [-1.78, 0.5, -1.69], "H164": [2.29, 0.13, -1.03], "O224": [0.66, -2.53, -0.22], "C6": [-0.94, 2.59, 0.18], "C16": [-2.63, 0.08, 1.01], "O241": [0.51, 1.13, -2.69], "Si38": [0.56, 0.68, 2.92], "C8": [2.1, 2.46, 0.35], "Si191": [-0.94, 0.48, -3.09], "Si14": [-2.51, -1.81, 1.11], "O234": [-0.53, 3.07, -1.15], "C31": [-0.97, -2.44, 2.05]}}, "change of HSE06's formation energy in a cell of twice the area, eV": -0.03, "higher_forms_without_the_electronic_search": {"r²SCAN": [{"eV_higher": 1.51, "net_spin_moment_mu_B": 0, "new_bonds_angstrom": {"Si4–O266": 1.6, "Si21–O266": 1.63, "C22–C32": 1.72}, "broken_bonds_angstrom": {"Si4–C22": 3.62, "Si21–C32": 2.56}}, {"eV_higher": 1.73, "new_bonds_angstrom": {"Si196–O266": 1.64}, "broken_bonds_angstrom": {"C20–Si196": 3.1}}, {"eV_higher": 1.86, "net_spin_moment_mu_B": 0, "new_bonds_angstrom": {"Si13–O232": 1.98, "Si14–O266": 1.65, "C28–O232": 1.46, "Si196–O266": 1.65}, "broken_bonds_angstrom": {"Si14–C28": 2.69, "Si196–O232": 2.95}}, {"eV_higher": 2.16, "net_spin_moment_mu_B": 0, "new_bonds_angstrom": {"Si4–O266": 1.66, "O213–O266": 1.48}, "broken_bonds_angstrom": {"Si4–O213": 2.5}}, {"eV_higher": 2.81, "net_spin_moment_mu_B": 0, "new_bonds_angstrom": {"Si196–O266": 1.66, "O248–O266": 1.44}, "broken_bonds_angstrom": {"Si196–O248": 2.74}}, {"eV_higher": 2.88, "net_spin_moment_mu_B": 0, "new_bonds_angstrom": {"Si14–O266": 1.67, "O232–O266": 1.47}, "broken_bonds_angstrom": {"Si14–O232": 2.67}}]}}, {"charge": "−1", "formation_energy_eV": {"HSE06": 2.51, "HISS": 2.65, "r²SCAN": 1.69}, "in_HSE06": {"net_spin_moment_mu_B": 1, "atoms": [{"atom": "O266", "bonds_angstrom": {"Si196": 1.527}, "iao_charge": -1.03}, {"atom": "C20", "bonds_angstrom": {"Si29": 1.826, "Si26": 1.836, "Si18": 1.838}, "bond_angles_degrees": [115.9, 116.3, 117.8], "iao_charge": -0.83, "iao_charge_in_the_clean_stack": -1.12}, {"atom": "Si196", "bonds_angstrom": {"O266": 1.527, "O232": 1.676, "O248": 1.69, "O264": 1.692}, "bond_angles_degrees": [101.0, 103.1, 104.2, 114.7, 114.9, 117.1], "iao_charge": 1.71, "iao_charge_in_the_clean_stack": 1.67}], "new_bonds_angstrom": {"Si196–O266": 1.53}, "broken_bonds_angstrom": {"C20–Si196": 3.3}, "largest_move_of_a_host_atom_angstrom": {"within 5 Å": 1.17, "beyond": 0.07}, "hirshfeld_spins": {"C20": 0.58}, "hyperfine_couplings_MHz": [{"atom": "C20", "isotope": "C-13", "isotropic": 108.3, "principal_values": [41.5, 41.7, 241.8]}, {"atom": "O264", "isotope": "O-17", "isotropic": -29.9, "principal_values": [-47.4, -21.2, -21.2]}, {"atom": "Si26", "isotope": "Si-29", "isotropic": 34.4, "principal_values": [33.4, 33.7, 35.9]}, {"atom": "Si29", "isotope": "Si-29", "isotropic": 33.1, "principal_values": [31.5, 32.6, 35.3]}], "localised_orbitals": [{"eV": 0.98, "spin": "up", "filling": 1.0, "share_on_the_near_atoms": 0.98, "largest_shares": {"O266": 0.84}}, {"eV": 0.98, "spin": "down", "filling": 1.0, "share_on_the_near_atoms": 0.98, "largest_shares": {"O266": 0.84}}, {"eV": 1.06, "spin": "up", "filling": 1.0, "share_on_the_near_atoms": 0.98, "largest_shares": {"O266": 0.8}}, {"eV": 1.06, "spin": "down", "filling": 1.0, "share_on_the_near_atoms": 0.98}, {"eV": 3.23, "spin": "down", "filling": 0.0, "share_on_the_near_atoms": 0.72, "largest_shares": {"C20": 0.51}}], "included_correction_for_periodic_images_eV": 0.17, "near_atoms_angstrom": {"Si4": [-1.02, 0.65, 0.19], "C22": [0.52, 0.03, 1.14], "O213": [-1.2, 0.21, -1.37], "Si7": [2.11, 0.64, 0.36], "Si21": [0.55, -1.82, 1.23], "H164": [2.16, 0.22, -1.05], "O224": [0.58, -2.43, -0.27], "C6": [-0.87, 2.56, 0.21], "C16": [-2.56, 0.05, 1.06], "Si191": [-0.74, 0.41, -2.93], "Si38": [0.54, 0.7, 2.91], "O241": [0.71, 1.19, -2.74], "O234": [-0.52, 2.97, -1.15], "C8": [2.11, 2.53, 0.37], "Si14": [-2.52, -1.86, 1.09], "C31": [-1.0, -2.43, 2.07], "O232": [-2.49, -2.53, -0.37], "Si18": [-2.48, 3.23, 1.07], "O248": [-4.33, -1.33], "Si196": [-2.36, -3.67, -1.59], "Si29": [-0.97, -4.32, 2.08], "O266": [-2.62, -3.21, -3.02], "C20": [-2.51, 5.04, 1.41], "O264": [-3.42, -4.87, -1.02], "Si26": [-4.07, -4.31, 2.04]}}, "change of HSE06's formation energy in a cell of twice the area, eV": 0.02, "higher_forms_without_the_electronic_search": {"r²SCAN": [{"eV_higher": 0.35, "net_spin_moment_mu_B": 1, "new_bonds_angstrom": {"Si190–O266": 1.65}}, {"eV_higher": 0.4, "net_spin_moment_mu_B": 1, "new_bonds_angstrom": {"Si7–O224": 1.63, "Si9–O224": 1.73, "Si21–O266": 1.63, "Si193–O266": 1.61}, "broken_bonds_angstrom": {"Si7–C8": 2.58, "Si21–O224": 2.48, "Si193–O224": 3.39}}, {"eV_higher": 0.5, "net_spin_moment_mu_B": 1, "new_bonds_angstrom": {"Si4–O266": 1.6, "Si21–O266": 1.79}, "broken_bonds_angstrom": {"Si4–C22": 2.79}}]}}, {"charge": "−2", "formation_energy_eV": {"HSE06": 4.74, "HISS": 5.4, "r²SCAN": 3.67}, "in_HSE06": {"net_spin_moment_mu_B": 0, "atoms": [{"atom": "O266", "bonds_angstrom": {"Si193": 1.601, "Si21": 1.645}, "bond_angles_degrees": [122.1], "iao_charge": -0.91}, {"atom": "Si193", "bonds_angstrom": {"O266": 1.601, "O256": 1.632, "O248": 1.653, "C24": 1.867}, "bond_angles_degrees": [98.1, 106.6, 108.6, 109.5, 110.0, 123.3], "iao_charge": 1.64, "iao_charge_in_the_clean_stack": 1.65}, {"atom": "O224", "bonds_angstrom": {"Si9": 1.773, "Si7": 1.775, "Si21": 1.838}, "bond_angles_degrees": [100.0, 100.8, 102.4], "iao_charge": -0.92, "iao_charge_in_the_clean_stack": -0.9}], "new_bonds_angstrom": {"Si7–O224": 1.78, "Si9–O224": 1.77, "Si21–O266": 1.64, "Si193–O266": 1.6}, "broken_bonds_angstrom": {"Si193–O224": 3.38}, "largest_move_of_a_host_atom_angstrom": {"within 5 Å": 2.01, "beyond": 0.14}, "included_correction_for_periodic_images_eV": 0.44, "near_atoms_angstrom": {"C22": [0.47, 0.11, 1.13], "Si4": [-1.02, 0.68, 0.21], "O213": [-1.21, 0.21, -1.37], "Si21": [0.73, -1.74, 1.02], "Si7": [2.15, 0.51, 0.26], "O224": [2.15, -1.24, -0.03], "O266": [0.19, -2.58, -0.29], "H164": [2.31, 0.73, -1.19], "C6": [-0.89, 2.57, 0.2], "C16": [-2.57, 0.07, 1.05], "Si38": [0.54, 0.71, 2.89], "Si191": [-0.74, 0.39, -2.91], "O241": [0.69, 1.18, -2.8], "O234": [-0.54, 2.9, -1.19], "C31": [-0.97, -2.39, 2.05], "Si14": [-2.51, -1.83, 1.14], "C8": [2.1, 2.52, 0.41], "Si9": [3.51, -1.79, 0.96], "Si193": [0.47, -4.14, -0.48], "O248": [-0.94, -4.54, -1.25], "O256": [1.94, -4.33, -1.15], "C24": [0.54, -4.96, 1.19]}}, "change of HSE06's formation energy in a cell of twice the area, eV": -0.08, "higher_forms_without_the_electronic_search": {"HSE06": [{"eV_higher": 0.25, "net_spin_moment_mu_B": 0, "new_bonds_angstrom": {"Si196–O266": 1.54}, "broken_bonds_angstrom": {"C20–Si196": 3.27}}], "r²SCAN": [{"eV_higher": 0.1, "net_spin_moment_mu_B": 0, "new_bonds_angstrom": {"Si196–O266": 1.54}, "broken_bonds_angstrom": {"C20–Si196": 3.27}}, {"eV_higher": 0.14, "net_spin_moment_mu_B": 0, "new_bonds_angstrom": {"Si4–O266": 1.75, "Si14–O266": 1.81, "Si21–O266": 1.83}}, {"eV_higher": 1.68, "net_spin_moment_mu_B": 0, "new_bonds_angstrom": {"Si190–O266": 1.56}}]}}], "to_add_to_HSE06's_formation_energies_eV": {"with O from amorphous SiO₂ that is in equilibrium with the element Si": 4.29}, "charges_tried_and_not_held": {"HSE06": {"+2": "a hole lay in the stack's own filled states, wholly or in part"}}, "agreement_of_the_functionals": {"formation_energies_of_one_sign": "4 of 4"}, "run_times": ["r²SCAN relaxation in our DFT code, 25 runs (265 to 266 atoms): 40 to 741 s each on 16 vCPUs (AMD EPYC, AMD EPYC 9755, Intel Xeon, Intel Xeon Platinum 8375C, Intel Xeon Platinum 8488C).", "search of the defect's forms with the learned potential PET-MAD, 2 runs (266 atoms): 584 to 716 s each on 16 vCPUs (AMD EPYC).", "r²SCAN single point with a search for lower states in our DFT code, 7 runs (265 to 266 atoms): 95 to 391 s each on 16 vCPUs (AMD EPYC, AMD EPYC 9755, Intel Xeon).", "r²SCAN rough single points on the proposed forms in our DFT code, 8 runs (266 atoms): 45 to 305 s each on 16 vCPUs (AMD EPYC, Intel Xeon).", "relaxations with a learned potential, and not DFT, 8 runs (266 atoms): 8 to 17 s each on one shared H100.", "HSE06 relaxation in our DFT code, 7 runs (265 to 266 atoms): 244 to 1,740 s each on 16 vCPUs (AMD EPYC, Intel Xeon).", "HSE06 single point with a search for lower states in our DFT code (265 atoms): 29 s on one H200.", "HSE06 single point with a search for lower states in our DFT code, 7 runs (266 atoms): 28 to 65 s each on one H100.", "HISS single point with a search for lower states in our DFT code, 5 runs (265 to 266 atoms): 43 to 60 s each on one H100.", "TASK single point with a search for lower states in our DFT code, 4 runs (266 atoms): 11 to 13 s each on one H100.", "TASK single point with a search for lower states in our DFT code (265 atoms): 78 s on 16 vCPUs (AMD EPYC).", "r²SCAN relaxation in our DFT code (265 atoms): 14 s on one H100.", "HSE06 relaxation in our DFT code, 5 runs (530 to 531 atoms): 26 to 60 s each on one H100."]}